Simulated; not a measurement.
{"film": "amorphous Al₃O₃N", "guest": "Pd", "charge": "0", "method": "Plane-wave PAW DFT in our DFT code, at Γ, in fixed periodic cells with one added atom of the guest. Many starts were proposed by a learned potential, and r²SCAN found every structure here, with a cutoff of 330 eV, coarse grids and a held total spin. Energies are single points at those structures, with a free spin and the program's search for lower electronic states, in r²SCAN, r²SCAN+rVV10 and PBEsol at 570 eV, and in HSE06 and DD-PBE0 at 510 eV. (The cutoffs are smooth, and the program's warnings quote their upper ends, 10% higher.) Another method may prefer another site, spin or path than r²SCAN's. DD-PBE0 is PBE0 with 1/ε∞ of exact exchange, here 0.31. A full shell with a wide gap was tested for a magnetic state only in r²SCAN. There is no spin–orbit coupling, and no thermal or zero-point term. A cell's highest filled and lowest empty Kohn–Sham levels are given where they lie at the guest, shifted for its images, which can put them outside the gap.", "cells": "The film is modelled by 6 periodic cells, with no surface, which were chosen from 12 for a low energy and a wide gap. First the learned potential PET-MAD-S 1.6 quenched them from the melt at a median rate of about 60 K/ps, with springs to keep hot anions from pairing. r²SCAN, in an earlier build of our DFT code, then aged each by keeping whichever of over 100 local disturbances lowered it, and r²SCAN+rVV10 relaxed it to zero stress. This record uses 2 of them.", "check_against_measurements": "This film and charge haven't been checked. In the method's main check, which it missed, singly charged ions' barriers in SiO₂ and As₂Se₃ were about a quarter too low. Six looser comparisons were from 56% too low to 31% too high, and four disputed or doubtful measurements were missed by factors of 2 to 9.", "known_errors": "Cells' barriers scatter by a median 21% of their mean. A missed chain leaves a barrier too high, and a missed site too low. Searched twice as hard from another seed, 11 barriers under 2.8 eV moved by a mean of 7% (37% at worst). Higher ones are usually too high: 11 moved by a mean of 12% (39% at worst), mostly downwards. The RPA, at r²SCAN's structures, differed from 113 full shells' barriers by a mean of 4%, and VASP's r²SCAN from 14 barriers by 1%. In cells four times as large, 9 barriers at charge +1 moved by a mean of 1.4%, and 3 other saddles weren't found again. Real films have rarer and deeper traps, and other defects, than a few small cells do.", "film_alone": {"atoms_in_a_cell": {"Al": 48, "N": 16, "O": 48}, "density_g_per_cm3": 3.19, "r²SCAN_permittivity_at_Γ_as_a_median_of_three_cells": {"static": 8.93, "optical": 3.19}, "gap_at_Γ_eV": {"r²SCAN": 3.8, "r²SCAN+rVV10": 3.74, "PBEsol": 3.14, "HSE06": 4.7, "DD-PBE0": 5.99}}, "definitions": "A cell's barrier is the highest top on the lowest chain of hops found that takes the guest from its lowest site to a site at least 10 Å away, and counts from the lowest site. The search, in r²SCAN, pulled the guest from the low sites in many directions, ran elastic bands between some of them, converged the saddles that mattered, and relaxed to both sides of each. The other methods were run only at the first site and r²SCAN's one or two highest tops, so they can miss their own highest. It's that atom's own barrier, with no field and no other defect. The charge is the whole cell's, and the barrier has no correction for its images. The film's strain energy is that of its atoms as they stand, with the guest taken away, over the untouched film. Its lasting change compares the last site with the first, each emptied and relaxed. Two of the film's atoms count as bonded up to 0.33 Å over their covalent radii's sum, unless both are Si, Ge, B or P and they share two or more N, O or C neighbours. A bond is listed as broken or made only if their distance also changes by over 0.5 Å, and a metal's contacts with metals, Si or Ge aren't listed.", "this_charge's_mean_energy_over_the_stablest_at_mid-gap_eV": {"r²SCAN": 0.0, "HSE06": 0.0}, "methods_spread_percent_of_r²SCAN's": 6, "methods_agree_on_the_cells'_order": true, "by_cell": {"cell 1": {"search": "10 paths that a learned potential proposed, 320 pulls and 9 bands met 92 sites and 41 converged saddles, in 7,907 force calls, of which the last 3,597 gained little or nothing.", "r²SCAN": {"lowest_site": {"film's_bonds_changed": {"broken": {"Al–N": 2, "Al–O": 2}, "made": {"Al–O": 2, "Al–N": 1}}, "neighbours_Å": "N 2.04, O 2.09, Al 2.37, Al 3.07", "guest's_Bader_charge_e": -0.33, "cell's_moment_μB": 0, "highest_filled_level": {"over_the_film's_valence_edge_eV": 0.59, "share_on_the_guest": 0.66}, "film's_strain_energy_eV": 1.61, "atoms_within_3.6_Å_of_the_guest_xyz": "N -0.73 1.70 -0.86; O 0.79 -1.92 0.19; Al -0.54 -0.87 -2.13; Al 0.85 2.54 -0.56; Al -0.84 -2.61 0.15; Al -2.09 2.10 0.22; Al 1.94 -2.01 -1.13; Al 3.00 0.39 0.55; O -0.45 0.02 3.06; N -1.69 -2.16 -1.56; N 1.15 -1.26 -2.69; N 2.63 2.00 -0.27; Al -1.04 1.72 -2.66; N 2.34 0.87 2.25; O 3.18 -0.90 -0.63; N -1.70 -2.33 1.81; O -1.71 2.28 1.93; O 0.76 3.20 1.11; O 0.94 1.62 -3.07"}, "highest_top": {"distance_from_the_lowest_site_Å": 7.6, "film's_bonds_changed_since_then": {"broken": {"Al–O": 4, "Al–N": 1}, "made": {"Al–N": 2, "Al–O": 4}}, "neighbours_Å": "O 2.10, O 2.13, Al 2.40, Al 2.60, O 2.61", "guest's_Bader_charge_e": -0.19, "cell's_moment_μB": 0, "highest_filled_level": {"over_the_film's_valence_edge_eV": 1.32, "share_on_the_guest": 0.71}, "film's_strain_energy_eV": 1.7, "atoms_within_3.6_Å_of_the_guest_xyz": "O 1.98 0.18 -0.69; O -1.39 -0.74 1.44; Al 1.01 -0.02 -2.17; Al -0.63 -2.21 -1.22; O -1.55 1.41 -1.55; O 1.35 -0.01 2.35; Al -1.08 0.70 2.46; O 0.50 2.75 -0.73; Al 2.66 0.31 1.20; O 0.37 -1.59 -2.50; Al -2.78 -1.10 0.40; N -2.39 -1.42 -1.35; O -0.51 -3.09 0.35; N 0.13 2.18 2.36; Al 1.12 2.88 0.89; Al -2.25 0.14 -2.44; Al -1.26 -2.58 1.88; O 0.48 1.29 -3.19"}, "hops": [{"top_eV": 0.79, "neighbours_at_the_top_Å": "O 2.15, N 2.36, Al 2.45, O 2.54, N 2.54, Al 2.74", "next_site_eV": 0.26, "neighbours_there_Å": "O 2.04, N 2.04, Al 2.27, O 2.59", "guest_moves_Å": 1.9, "film's_largest_move_Å": 0.9, "lesser_sites_passed": 2}, {"top_eV": 1.23, "neighbours_at_the_top_Å": "Al 2.34, N 2.39, O 2.46, O 2.51, Al 2.75, Al 2.76", "next_site_eV": 0.69, "neighbours_there_Å": "O 2.15, O 2.15, Al 2.60, Al 2.66", "guest_moves_Å": 3.5, "film's_largest_move_Å": 0.6, "lesser_sites_passed": 2}, {"top_eV": 1.69, "neighbours_at_the_top_Å": "O 2.06, O 2.10, Al 2.46, Al 2.50", "next_site_eV": 1.47, "neighbours_there_Å": "O 2.09, O 2.13, Al 2.53, Al 2.57, O 2.60, Al 3.07", "guest_moves_Å": 1.8, "film's_largest_move_Å": 1.0}, {"top_eV": 1.91, "neighbours_at_the_top_Å": "O 2.10, O 2.13, Al 2.40, Al 2.60, O 2.61", "next_site_eV": 1.34, "neighbours_there_Å": "O 2.03, O 2.04, O 2.30, Al 2.36, Al 2.54", "guest_moves_Å": 1.7, "film's_largest_move_Å": 0.7, "lesser_sites_passed": 1}, {"top_eV": 1.7, "neighbours_at_the_top_Å": "O 2.21, O 2.30, O 2.57", "next_site_eV": 1.61, "neighbours_there_Å": "O 2.17, O 2.32, O 2.46", "guest_moves_Å": 2.6, "film's_largest_move_Å": 0.4, "lesser_sites_passed": 1}], "film's_bonds_changed_at_the_end": {"broken": {"Al–O": 2, "Al–N": 1}, "made": {"Al–N": 2, "Al–O": 2}}, "lasting_change_in_the_film_eV": 0.15}}, "cell 2": {"search": "5 paths that a learned potential proposed, 417 pulls and 15 bands met 138 sites and 39 converged saddles, in 12,168 force calls, of which the last 3,670 gained little or nothing.", "r²SCAN": {"lowest_site": {"film's_bonds_changed": {"broken": {"Al–O": 5, "Al–N": 1}, "made": {"Al–O": 5}}, "neighbours_Å": "N 2.12, O 2.13, Al 2.42, Al 2.55", "guest's_Bader_charge_e": -0.34, "cell's_moment_μB": 0, "highest_filled_level": {"over_the_film's_valence_edge_eV": 0.74, "share_on_the_guest": 0.69}, "film's_strain_energy_eV": 2.13, "atoms_within_3.6_Å_of_the_guest_xyz": "N 1.22 -1.01 -1.42; O -1.97 0.16 0.80; Al 1.31 -0.51 1.97; Al -0.08 -2.29 -1.11; Al 0.84 0.41 -2.58; Al -2.70 -1.09 -0.28; O -1.71 -1.70 -1.75; Al -1.69 0.05 2.53; O 1.33 2.83 0.25; N 0.40 2.18 -2.23; O -0.04 -0.18 3.18; O -0.88 -3.11 0.33; N 2.98 0.38 1.56; O 1.42 -2.26 2.09; Al 2.46 2.15 1.37"}, "highest_top": {"distance_from_the_lowest_site_Å": 7.5, "film's_bonds_changed_since_then": {"broken": {"Al–O": 5}, "made": {"Al–O": 8, "Al–N": 1}}, "neighbours_Å": "O 2.17, Al 2.31, Al 2.35, O 2.35, N 2.40, Al 2.76", "guest's_Bader_charge_e": -0.28, "cell's_moment_μB": 0, "highest_filled_level": {"over_the_film's_valence_edge_eV": 1.83, "share_on_the_guest": 0.64}, "film's_strain_energy_eV": 1.56, "atoms_within_3.6_Å_of_the_guest_xyz": "O 1.55 -1.50 -0.18; Al -0.29 -2.28 -0.29; Al -1.23 1.92 -0.57; O -1.21 1.55 1.29; N 1.81 1.20 1.02; O -1.94 0.66 -1.74; Al 0.40 2.33 1.41; Al 1.79 1.97 -0.74; O -2.04 -1.99 -0.65; O -0.12 -2.50 1.56; Al 2.32 -0.86 -1.70; Al 2.84 -0.38 0.98; N 0.30 3.01 -0.40; O -2.43 -1.02 1.85; N 2.14 0.95 -2.29; O 0.11 -2.99 -1.83; Al -2.92 -0.85 -1.74; Al -2.39 0.74 2.49; Al -1.22 -1.80 2.83"}, "hops": [{"top_eV": 0.62, "neighbours_at_the_top_Å": "O 2.29, N 2.29, Al 2.42, N 2.59, Al 2.64, O 2.64, Al 2.69", "next_site_eV": 0.04, "neighbours_there_Å": "N 2.17, O 2.36, O 2.41, Al 2.41", "guest_moves_Å": 1.2, "film's_largest_move_Å": 1.5, "lesser_sites_passed": 2}, {"top_eV": 1.47, "neighbours_at_the_top_Å": "O 2.12, O 2.27, Al 2.32, O 2.39, Al 2.40, O 2.59", "next_site_eV": 0.51, "neighbours_there_Å": "O 2.10, N 2.11, Al 2.36, Al 2.55", "guest_moves_Å": 3.9, "film's_largest_move_Å": 0.7, "lesser_sites_passed": 1}, {"top_eV": 0.77, "neighbours_at_the_top_Å": "O 2.20, O 2.33, Al 2.36, O 2.50, N 2.64, Al 2.85", "next_site_eV": 0.4, "neighbours_there_Å": "O 2.09, O 2.10, Al 2.38, O 2.62", "guest_moves_Å": 1.3, "film's_largest_move_Å": 0.7, "lesser_sites_passed": 1}, {"top_eV": 1.2, "neighbours_at_the_top_Å": "O 2.29, Al 2.49, N 2.51, O 2.54, Al 2.60, O 2.63, Al 2.65, Al 2.83", "next_site_eV": 0.94, "neighbours_there_Å": "N 2.15, O 2.16, Al 2.43, Al 2.52", "guest_moves_Å": 1.6, "film's_largest_move_Å": 1.4, "lesser_sites_passed": 2}, {"top_eV": 1.66, "neighbours_at_the_top_Å": "O 2.12, O 2.23, O 2.25, Al 2.37", "next_site_eV": 1.3, "neighbours_there_Å": "O 2.21, O 2.30, Al 2.44, Al 2.47, Al 2.49, O 2.51, N 2.51, Al 2.86", "guest_moves_Å": 3.6, "film's_largest_move_Å": 1.6, "lesser_sites_passed": 3}, {"top_eV": 2.13, "neighbours_at_the_top_Å": "O 2.17, Al 2.31, Al 2.35, O 2.35, N 2.40, Al 2.76", "next_site_eV": 0.04, "neighbours_there_Å": "N 2.17, O 2.36, O 2.41, Al 2.41", "guest_moves_Å": 4.6, "film's_largest_move_Å": 1.5, "lesser_sites_passed": 2}], "film's_bonds_changed_at_the_end": {"broken": {"Al–O": 5}, "made": {"Al–O": 5, "Al–N": 1}}, "lasting_change_in_the_film_eV": -1.18}}}, "run_times": ["further relaxations at one charge, in r²SCAN at the searches' cutoff, in our DFT code, 2 runs (113 atoms): 60 to 65 s each on one H100.", "a stretch of the search for hops, in r²SCAN at the searches' cutoff, in our DFT code, 4 runs (113 atoms): 306 to 960 s each on one H100.", "searches for saddles and their ends with a learned potential, and not DFT, 4 runs (113 atoms): 336 to 446 s each on one shared H100.", "saddles from proposed paths, in r²SCAN at the searches' cutoff, in our DFT code, 2 runs (113 atoms): 54 to 112 s each on one H100.", "single points in r²SCAN, with the search for lower states, in our DFT code, 8 runs (112 to 113 atoms): 48 to 751 s each on 8 vCPUs (AMD EPYC 9755).", "single points in r²SCAN, then r²SCAN+rVV10, then PBEsol, with the search for lower states, in our DFT code, 4 runs (113 atoms): 194 to 227 s each on 8 vCPUs (AMD EPYC 9755).", "single points in HSE06, then DD-PBE0, with the search for lower states, in our DFT code, 4 runs (113 atoms): 27 to 41 s each on one H100.", "relaxations of the film with the guest taken out, in r²SCAN at the searches' cutoff, in our DFT code, 2 runs (112 atoms): 139 to 213 s each on 4 vCPUs (AMD EPYC 9755)."]}